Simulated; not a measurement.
{"formula": "Mg", "space_group": "P6_3/mmc", "property": "plasma frequency and Fermi velocity", "method": {"name": "r²SCAN", "program": "The DFT code and BoltzTraP2 26.3.1", "known_error": "In our tests on 28 metals, its plasma frequencies missed the measured ones by 13% in the median and were mostly too high, most of all in the magnets Fe and FeSn, at 1.7 and 2.6 times the measured."}, "notes": ["BoltzTraP2 interpolated the bands from 1892 irreducible k-points. The sums over the Fermi surface are at 300 K, without spin–orbit coupling. The plasma frequency is Drude's, unscreened. All electrons are taken to have one mean free path λ, which isn't calculated. Correlations that make electrons heavier are left out."], "values": {"plasma_frequency_eV": 7.36, "rms_fermi_velocity_1e5_m_per_s": 10.6, "resistivity_times_mean_free_path_1e-16_ohm_m2": 10.1, "lowest_plasma_frequency_eV": 6.98, "highest_plasma_frequency_eV": 8.06, "resistivity_times_mean_free_path_along_best_axis_1e-16_ohm_m2": 9.02, "resistivity_times_mean_free_path_along_worst_axis_1e-16_ohm_m2": 10.7}, "structure": {"cell": {"a": 3.176, "c": 15.579}, "sites": [["Mg", "2b", 0, 0, 0.25], ["Mg", "4f", "1/3", "2/3", 0.0838]], "relaxed_in": "r²SCAN", "starting_structure": "a calculated one from the Alexandria database"}, "ground_state": {"method": "r²SCAN", "program": "dft", "energy_above_hull_meV_per_atom": 14, "magnetic_order": "none"}, "notes_on_the_results": {"notes": ["The plasma frequency is 6.98 eV in the ab plane and 8.06 along c, with a root mean square of 7.36. On their own k-mesh, these sums have 0.42 states per eV and atom at the Fermi level.", "The resistivity times λ is 10.7 × 10⁻¹⁶ Ω m² in the ab plane and 9.02 along c, with a harmonic mean of 10.1.", "The remaining notes are on the crystal's structure and ground state.", "The crystal's relaxation began in space group Cmcm with 6 atoms in the primitive cell, and ended within 0.03 Å of the higher symmetry of space group P6_3/mmc.", "The crystal lies 14 meV per atom above another structure of this formula, a measured one (COD 9012001) in space group P6_3/mmc too but with its atoms arranged differently."]}, "run_times": {"this_property": ["r²SCAN single point with band energies (6 atoms, 432 k-points, bands at 128 k-points): 23 s on 4 vCPUs (Intel Xeon).", "r²SCAN single point with band energies, 6 runs (6 atoms, 432 k-points): from 7 s (bands at 282 k-points) to 10 s (bands at 1,892 k-points) on 16 vCPUs, summing to 55 s.", "BoltzTraP2, band interpolation and Boltzmann transport, 4 runs (6 atoms): from 9 s (7 bands, 282 irreducible k-points) to 23 s (7 bands, 1,892 irreducible k-points) on 4 vCPUs (AMD EPYC), summing to 56 s.", "Together these used 20 vCPU-minutes."]}}